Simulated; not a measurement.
{"formula": "V4CoRh4", "space_group": "I4/mmm", "property": "optical response and colour of a metal", "method": {"name": "r²SCAN", "program": "dft", "known_error": "In our tests on 21 metals, its reflectance near 633 nm missed the measured one by 4 percentage points in the median, but by 19 to 28 in copper, TiN and AuAl₂, and in an earlier test by 38 in VN."}, "notes": ["The spectrum is that of independent particles, without local fields or spin–orbit coupling. The free electrons' damping isn't calculated, but taken as 0.1 eV. The transitions between bands are smeared by 0.1 eV, and their lifetimes, which would smooth peaks and dips, are left out.", "A reflectance is a flat surface's at normal incidence, and the colour is that of its mirror reflection in daylight. They and ε are means over polarisations. The film is free-standing and has that mean ε, and the sunlight is AM1.5G. The sphere is far smaller than the wavelength, and a value for a range is a mean over photon energy.", "These are the figures of the magnetic order that is given, and can change much with that order. The plasma energy and colour can be far off if the moments are false.", "The lowest plasmon is taken as the first energy at which ε₁ rises through zero with an ε₂ under 2, or under 5 if that zero is sharp. The strongest peak of energy loss can lie far higher. Over 8 eV ε₁ often grazes zero, so the plasmon can be many eV wide, and another zero could have counted. Its energy hasn't been tested against measurement.", "The remaining notes are on the crystal's structure and ground state.", "r²SCAN puts the magnetic metals Cr, Fe and Co too low in energy beside many of their compounds, so one that has been made can seem unstable, most of all where that element is among its competing phases.", "r²SCAN can give a metal moments that are too large, or that the real one lacks, and can choose the wrong order."], "caution": "The crystal's structure or ground state is in some doubt; see the notes after the results.", "values": {"unscreened_plasma_energy_of_free_electrons_eV": 3.16, "least_unscreened_plasma_energy_over_polarisations_eV": 2.88, "polarisation_of_plasmon_and_onset": "along c", "lowest_plasmon_eV": 11.88, "interband_onset_eV": null, "reflectance_percent": {"450 nm": 69, "550 nm": 65, "633 nm": 66, "650 nm": 66}, "permittivity_at_633_nm": {"ε1": 1.3, "ε2": 46}, "interband_ε2": {"0.5 eV": 111, "0.75 eV": 68, "1 eV": 54, "1.25 eV": 48, "1.5 eV": 50, "2 eV": 45, "3 eV": 30, "5 eV": 8.2}, "colour_CIELAB": {"L*": 85, "a*": 1, "b*": -3, "C*": 3}, "sunlight_absorbed_by_an_opaque_piece_percent": 33, "daylight_through_a_10_nm_film_percent": 8, "width_of_hyperbolic_range_eV": 0.0, "absorption_of_a_small_sphere_in_water_um2_per_um3": {"400 to 700 nm": 6.4, "700 to 1350 nm": 2.6}, "mean_interband_ε2_from_800_to_2500_nm": 61}, "structure": {"cell": {"a": 8.038, "c": 3.68}, "sites": [["V", "8i", 0.321, 0, 0], ["Co", "2a", 0, 0, 0], ["Rh", "8h", 0.3359, 0.3359, 0]], "relaxed_in": "r²SCAN", "starting_structure": "a calculated one from the Alexandria database"}, "ground_state": {"method": "r²SCAN", "program": "dft", "energy_above_hull_meV_per_atom": 104, "magnetic_order": "ferrimagnetic", "kind_of_order_is_decided_in_this_method": false}, "notes_on_the_results": {"notes": ["The free electrons' plasma energy is 3.16 eV (2.9 across c and 3.6 along c). The plasmon is given for light polarised along c, where the crystal conducts best. That polarisation's ε₁ first rises through zero at 0.94 eV, but with an ε₂ of 46 that is too damped to count as a plasmon. The lowest zero that is sharp, or has little loss, is the plasmon at 11.88 eV.", "For light polarised along c, the ε₂ of the transitions between bands is already over 1 at 0.3 eV, the lowest energy that is looked at, so no onset is given. A clear window, in which it stays under 1 just above the plasmon, is looked for only where the plasmon lies under 5 eV.", "At 633 nm, by axis, ε is −0.64 + 47i across c and 5.1 + 45i along c. Depending on the polarisation, it reflects 67% across c and 65% along c, a contrast of 2 points.", "The absorption of a small sphere of it in water has no strong, clear peak between 0.5 and 5 eV, but rises to 52 μm² per μm³ by 5 eV. The sphere's plasmon needs ε₁ near −3.5 and a small ε₂.", "From 0.3 eV, the lowest energy that is looked at, to 0.94 eV, ε₁ is negative for one polarisation and positive for another, and that is the widest of several such stretches. But to count as hyperbolic it has to be larger in size than ε₂ in both, and no such range is 0.05 eV wide. Within that stretch it comes nearest at 0.83 eV, where ε is 15 + 68i across c and −12 + 53i along c.", "The remaining notes are on the crystal's structure and ground state.", "The magnetic order is undecided, since the lowest states are too close to rank with confidence."]}, "run_times": {"this_property": ["r²SCAN single point with independent-particle optics (9 atoms, 1,280 k-points, 640-point k-mesh for the optics, 154 bands, k·p interpolation between the k-points, spin-polarised): 81 s on 16 vCPUs (Intel Xeon)."]}}